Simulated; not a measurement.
{"formula": "ZnGe12Si16P3", "space_group": "P1", "property": "electric field gradients and quadrupole couplings", "method": {"name": "r²SCAN", "program": "dft", "known_error": "In our tests on 74 crystals, 83 quadrupole couplings of various elements lay typically 10% from the measured ones, and within 25% four times in five, though small ones can be far off."}, "notes": ["The gradients are for atoms at rest. Vzz is the tensor's principal value of largest size. A coupling is the size of eQVzz/h, for the isotope's tabulated quadrupole moment Q (Stone, IAEA, INDC(NDS)-0833, 2021). A site's number counts its element's sites in the structure's order."], "caution": "Some of these results are doubtful; see the notes after them.", "values": {"sites": {"Zn": {"Vzz_1e21_V_per_m2": -4.11, "asymmetry": 0.73, "Vzz_axis": "at 20° to its shortest bond (to Si)", "isotope": "67Zn", "quadrupole_coupling_size_MHz": 12.1, "highest_NQR_line_MHz": 3.36}, "Ge1": {"Vzz_1e21_V_per_m2": 12.1, "asymmetry": 0.09, "isotope": "73Ge", "quadrupole_coupling_size_MHz": 57.1, "highest_NQR_line_MHz": 9.52}, "Ge2": {"Vzz_1e21_V_per_m2": 1.45, "asymmetry": 0.91, "isotope": "73Ge", "quadrupole_coupling_size_MHz": 6.89, "highest_NQR_line_MHz": 1.07}, "Ge3": {"Vzz_1e21_V_per_m2": 3.58, "asymmetry": 0.16, "isotope": "73Ge", "quadrupole_coupling_size_MHz": 17.0, "highest_NQR_line_MHz": 2.82}, "Ge4": {"Vzz_1e21_V_per_m2": 3.11, "asymmetry": 0.77, "isotope": "73Ge", "quadrupole_coupling_size_MHz": 14.7, "highest_NQR_line_MHz": 2.33}, "Ge5": {"Vzz_1e21_V_per_m2": 3.45, "asymmetry": 0.82, "isotope": "73Ge", "quadrupole_coupling_size_MHz": 16.3, "highest_NQR_line_MHz": 2.57}, "Ge6": {"Vzz_1e21_V_per_m2": 5.39, "asymmetry": 0.37, "isotope": "73Ge", "quadrupole_coupling_size_MHz": 25.5, "highest_NQR_line_MHz": 4.21}, "Ge7": {"Vzz_1e21_V_per_m2": 10.5, "asymmetry": 0.44, "isotope": "73Ge", "quadrupole_coupling_size_MHz": 49.7, "highest_NQR_line_MHz": 8.15}, "Ge8": {"Vzz_1e21_V_per_m2": 2.52, "asymmetry": 0.51, "isotope": "73Ge", "quadrupole_coupling_size_MHz": 11.9, "highest_NQR_line_MHz": 1.95}, "Ge9": {"Vzz_1e21_V_per_m2": 8.42, "asymmetry": 0.68, "isotope": "73Ge", "quadrupole_coupling_size_MHz": 39.9, "highest_NQR_line_MHz": 6.4}, "Ge10": {"Vzz_1e21_V_per_m2": 2.96, "asymmetry": 0.77, "isotope": "73Ge", "quadrupole_coupling_size_MHz": 14.0, "highest_NQR_line_MHz": 2.22}, "Ge11": {"Vzz_1e21_V_per_m2": 1.8, "asymmetry": 0.41, "isotope": "73Ge", "quadrupole_coupling_size_MHz": 8.55, "highest_NQR_line_MHz": 1.4}, "Ge12": {"Vzz_1e21_V_per_m2": -9.66, "asymmetry": 0.29, "isotope": "73Ge", "quadrupole_coupling_size_MHz": 45.8, "highest_NQR_line_MHz": 7.58}, "Si1": {"Vzz_1e21_V_per_m2": 2.84, "asymmetry": 0.23}, "Si2": {"Vzz_1e21_V_per_m2": 1.53, "asymmetry": 0.85}, "Si3": {"Vzz_1e21_V_per_m2": -0.85, "asymmetry": 0.85}, "Si4": {"Vzz_1e21_V_per_m2": -1.06, "asymmetry": 0.82}, "Si5": {"Vzz_1e21_V_per_m2": 2.66, "asymmetry": 0.95}, "Si6": {"Vzz_1e21_V_per_m2": 0.7, "asymmetry": 0.92}, "Si7": {"Vzz_1e21_V_per_m2": 1.2, "asymmetry": 0.52}, "Si8": {"Vzz_1e21_V_per_m2": -1.77, "asymmetry": 0.9}, "Si9": {"Vzz_1e21_V_per_m2": -3.42, "asymmetry": 0.26}, "Si10": {"Vzz_1e21_V_per_m2": -1.92, "asymmetry": 0.85}, "Si11": {"Vzz_1e21_V_per_m2": -0.68, "asymmetry": 0.58}, "Si12": {"Vzz_1e21_V_per_m2": 2.44, "asymmetry": 0.27}, "Si13": {"Vzz_1e21_V_per_m2": 1.26, "asymmetry": 0.91}, "Si14": {"Vzz_1e21_V_per_m2": 3.08, "asymmetry": 0.25}, "Si15": {"Vzz_1e21_V_per_m2": -1.17, "asymmetry": 0.82}, "Si16": {"Vzz_1e21_V_per_m2": -0.91, "asymmetry": 0.31}, "P1": {"Vzz_1e21_V_per_m2": -5.35, "asymmetry": 0.17}, "P2": {"Vzz_1e21_V_per_m2": 3.6, "asymmetry": 0.17}, "P3": {"Vzz_1e21_V_per_m2": -7.74, "asymmetry": 0.84}}}, "structure": {"cell": {"a": 6.724, "b": 10.305, "c": 10.32, "alpha": 94.66, "beta": 108.6, "gamma": 96.38}, "sites": [["Zn", "1a", 0.0025, 0.0011, 0.001], ["Ge", "1a", 0.0326, 0.2774, 0.6685], ["Ge", "1a", 0.0615, 0.7015, 0.5637], ["Ge", "1a", 0.1136, 0.3947, 0.1203], ["Ge", "1a", 0.1662, 0.6518, 0.8029], ["Ge", "1a", 0.2216, 0.3396, 0.3557], ["Ge", "1a", 0.3605, 0.1293, 0.3768], ["Ge", "1a", 0.477, 0.084, 0.6158], ["Ge", "1a", 0.4978, 0.5124, 0.5037], ["Ge", "1a", 0.5571, 0.1971, 0.0547], ["Ge", "1a", 0.6666, 0.1469, 0.2937], ["Ge", "1a", 0.6785, 0.5747, 0.187], ["Ge", "1a", 0.8666, 0.2068, 0.9817], ["Si", "1a", 0.2461, 0.7663, 0.252], ["Si", "1a", 0.3099, 0.4471, 0.8139], ["Si", "1a", 0.3584, 0.7171, 0.4815], ["Si", "1a", 0.4113, 0.4006, 0.0425], ["Si", "1a", 0.4437, 0.8251, 0.9386], ["Si", "1a", 0.5409, 0.7831, 0.1712], ["Si", "1a", 0.6044, 0.462, 0.7371], ["Si", "1a", 0.6211, 0.8806, 0.6302], ["Si", "1a", 0.7341, 0.8359, 0.8599], ["Si", "1a", 0.7382, 0.2618, 0.7538], ["Si", "1a", 0.7926, 0.5275, 0.4219], ["Si", "1a", 0.8184, 0.9458, 0.3169], ["Si", "1a", 0.8603, 0.6341, 0.8752], ["Si", "1a", 0.9163, 0.9054, 0.5502], ["Si", "1a", 0.9251, 0.3257, 0.4349], ["Si", "1a", 0.9787, 0.5994, 0.1086], ["P", "1a", 0.1017, 0.9585, 0.2356], ["P", "1a", 0.1762, 0.0704, 0.6938], ["P", "1a", 0.3008, 0.0164, 0.9264]], "relaxed_in": "r²SCAN", "starting_structure": "a calculated one from the Open Quantum Materials Database"}, "ground_state": {"method": "r²SCAN", "program": "dft", "energy_above_hull_meV_per_atom": 80, "magnetic_order": "none"}, "notes_on_the_results": {"notes": ["At Ge1, Ge2, Ge3, Ge4, Ge5, Ge6, Ge7, Ge8, Ge9, Ge10, Ge11, Ge12, Si1, Si2, Si3, Si4, Si5, Si6, Si7, Si8, Si9, Si10, Si11, Si12, Si13, Si14, Si15, Si16, P1, P2 and P3, a coarser mesh of k-points may change the gradient by up to a quarter, or by 0.04 × 10²¹ V/m² where it is small.", "Where the asymmetry is near 1, Vzz's sign and axis say little.", "The remaining notes are on the crystal's structure and ground state.", "The ground state's Fermi level lies about 0.4 eV above a gap of about 0.4 eV, with 1 electron between them for every 32 atoms."]}, "run_times": {"this_property": ["r²SCAN single point with electric field gradients, 2 runs (32 atoms): 25 s (90 k-points) and 2.4 min (160 k-points) on 16 vCPUs."]}}